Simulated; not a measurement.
{"material": "amorphous Si₇₄B₁₈Li₈ oxide", "family": "silicate glasses and oxynitrides", "design": {"base": "Si", "second": "Li", "second_percent": 8, "third": "B", "third_percent": 18, "fourth": null, "fourth_percent": 0, "nitrogen": 0}, "nominal_atomic_percent": {"B": 6.45, "Li": 2.87, "O": 64.16, "Si": 26.52}, "method": "One cell of this glass, which learned potentials quenched from the melt and DFT then relaxed. One cell's values scatter about the glass's. Springs kept the hot anions from pairing. So fast a quench leaves more disorder than a real glass has, and the composition may really crystallise or unmix. VASP then calculated the cells in r²SCAN+rVV10 at one k-point, without spin. A cell counts as relaxed if no force is over 0.15 eV/Å. A learned potential proposes how the ions follow a strain or a field, and directions in which it slides are pinned. That can leave one cell's modulus a fifth too high. The moduli are Voigt's averages, an upper bound. Neighbours are counted within 1.32 times the cation's usual distance to its three nearest anions, and their means are over the cations. The mean bond length averages each kind of bond's median. The formation energy is from the elements' crystals and molecules, whose runs had their own cutoff and k-meshes, with no correction. The electrons' responses are plain r²SCAN's. The spectrum is of independent electrons on a finer mesh, with the empty bands raised by HSE06's shift. Tauc's line is fitted where α is 30,000 to 200,000 per cm, and no gap is given where it ends well below the cells' lowest transitions. The index is at 633 nm, from ε∞ in a finite field, with that spectrum's dispersion.", "check_against_measurements": {"summary": "Against measurements on dense films and bulk glasses of oxides and oxynitrides, this method's mean error, and its root-mean-square error in a change, were: density 1% low and 5% (45 cases); Young's modulus 18% low and 21% (29 cases); index 1% high and 3% (34 cases); dielectric constant κ 3% low and 37% (76 cases); Tauc gap 13% low and 23% (31 cases, and 1 with no value). Over amorphous materials of all sorts, they were 1% high and 2% for 50 bond lengths, and 1% high and 13% for 53 coordination numbers. No formation energy or thermal conductivity was compared.", "properties": {"density": {"bar": "met", "least_change_taken_as_resolved": "12%"}, "Young's modulus": {"bar": "missed, with an error in a change of 21% (23% among films), against a bar of 11% and 64% for predicting no change", "least_change_taken_as_resolved": "26%"}, "refractive index": {"bar": "missed, with an error in a change of 4.1% among films, against a bar of 3.5% and 19% for predicting no change", "least_change_taken_as_resolved": "7%"}, "dielectric constant κ": {"bar": "missed, with an error in a change of 37% (45% among films), against a bar of 15% and 90% for predicting no change", "least_change_taken_as_resolved": "45%"}, "Tauc gap": {"bar": "missed, with an error in a change of 23%, against a bar of 9% and 39% for predicting no change", "least_change_taken_as_resolved": "26%"}, "mean bond length": {"bar": "missed, with an error in a change of 2.7% among films, against a bar of 2% and 22% for predicting no change", "least_change_taken_as_resolved": "4%"}, "mean coordination number": {"bar": "missed, with an error in a change of 13% (15% among films), against a bar of 10% and 69% for predicting no change", "least_change_taken_as_resolved": "17%"}}}, "atoms_in_the_cell": {"B": 7, "Li": 3, "O": 66, "Si": 27}, "density_g_per_cm3": 2.25, "youngs_modulus_gpa": 67.861, "mean_coordination": 3.811, "mean_bond_length_angstrom": 1.609, "formation_energy_ev_per_atom": -2.861, "static_dielectric_constant": 4.063, "refractive_index": 1.486, "tauc_gap_ev": 7.733, "bulk_modulus_gpa": 50.882, "shear_modulus_gpa": 26.556, "electronic_dielectric_constant": 2.185, "hse06_gap_between_levels_at_gamma_ev": 5.549, "failures": [], "structure_from_the_learned_potential": {"cubic_cell_side_angstrom": 11.219, "positions_angstrom": {"B": [[9.549, 8.158, 10.516], [9.355, 6.184, 4.559], [10.716, 2.71, 6.502], [3.313, 3.137, 5.717], [9.492, 1.388, 0.19], [2.593, 1.971, 0.434], [10.375, 3.842, 4.181]], "Li": [[11.138, 1.898, 2.808], [11.219, 5.569, 6.178], [8.121, 5.673, 6.656]], "O": [[2.235, 0.787, 7.633], [4.085, 10.648, 9.091], [4.777, 9.334, 5.04], [4.829, 5.269, 7.419], [3.433, 4.826, 11.115], [9.76, 5.074, 3.842], [0.326, 9.031, 3.565], [2.786, 4.595, 2.464], [4.657, 3.292, 5.721], [1.301, 10.436, 5.758], [7.163, 9.417, 3.304], [10.517, 3.812, 10.239], [11.022, 5.445, 8.257], [0.398, 3.651, 3.303], [2.721, 6.709, 6.78], [3.85, 9.845, 0.331], [3.78, 2.51, 9.171], [6.798, 10.788, 1.093], [3.238, 7.33, 0.57], [4.496, 8.592, 2.519], [10.791, 3.73, 5.614], [8.503, 4.715, 8.761], [2.747, 10.268, 3.574], [0.045, 10.599, 8.065], [5.022, 7.862, 7.277], [10.066, 6.926, 10.193], [7.54, 4.01, 0.011], [2.772, 7.81, 4.356], [7.715, 0.918, 3.101], [0.102, 0.137, 3.584], [0.546, 8.011, 8.519], [10.247, 9.309, 10.195], [6.631, 10.53, 9.699], [6.103, 3.74, 9.149], [8.375, 0.964, 10.791], [8.664, 7.205, 3.829], [1.221, 2.638, 9.087], [2.578, 3.223, 6.89], [9.61, 6.368, 5.854], [5.786, 1.278, 8.157], [1.695, 9.83, 9.987], [0.015, 1.449, 6.309], [5.787, 8.052, 0.332], [10.137, 2.965, 7.729], [5.334, 4.44, 1.615], [9.272, 9.683, 4.675], [6.837, 6.225, 10.036], [1.358, 6.177, 10.292], [8.338, 8.194, 11.142], [9.508, 1.944, 1.455], [7.296, 6.142, 1.412], [3.658, 2.489, 1.089], [3.687, 6.768, 9.272], [5.978, 10.203, 7.154], [2.614, 0.8, 10.965], [9.312, 10.286, 2.134], [6.85, 4.915, 5.685], [7.133, 8.348, 5.716], [9.584, 2.631, 3.901], [10.674, 1.285, 10.714], [5.812, 1.576, 10.716], [1.702, 5.459, 4.72], [2.625, 2.981, 4.545], [4.366, 5.767, 4.923], [1.412, 2.705, 0.468], [7.555, 3.546, 2.516]], "Si": [[1.854, 4.157, 3.721], [0.862, 0.227, 6.947], [2.918, 6.438, 5.179], [2.514, 2.287, 8.199], [7.1, 7.153, 0.147], [8.522, 2.295, 2.763], [8.066, 8.575, 4.413], [5.59, 10.922, 8.511], [0.184, 6.645, 9.3], [5.331, 4.793, 5.907], [7.242, 4.674, 9.786], [3.799, 4.105, 1.307], [5.38, 2.327, 9.315], [0.365, 2.598, 10.448], [3.747, 9.0, 3.864], [2.937, 6.271, 10.61], [3.073, 10.588, 10.362], [4.357, 8.444, 0.932], [10.041, 4.212, 8.73], [5.722, 8.897, 6.27], [1.253, 10.271, 4.157], [6.891, 0.356, 10.907], [7.71, 10.651, 2.417], [6.938, 4.549, 1.435], [0.325, 9.485, 9.195], [10.253, 10.046, 3.434], [4.067, 6.639, 7.719]]}}, "structure_relaxed_by_dft": {"cubic_cell_side_angstrom": 11.213, "positions_angstrom": {"B": [[9.544, 8.162, 10.523], [9.358, 6.177, 4.556], [10.71, 2.702, 6.491], [3.314, 3.14, 5.717], [9.485, 1.375, 0.191], [2.598, 1.97, 0.429], [10.377, 3.837, 4.174]], "Li": [[11.137, 1.899, 2.784], [0.024, 5.562, 6.185], [8.129, 5.678, 6.683]], "O": [[2.236, 0.792, 7.618], [4.078, 10.648, 9.077], [4.774, 9.332, 5.042], [4.829, 5.269, 7.42], [3.433, 4.823, 11.107], [9.754, 5.067, 3.836], [0.326, 9.021, 3.538], [2.799, 4.596, 2.467], [4.658, 3.301, 5.721], [1.288, 10.414, 5.755], [7.157, 9.398, 3.3], [10.494, 3.795, 10.237], [11.013, 5.432, 8.258], [0.404, 3.653, 3.293], [2.718, 6.707, 6.787], [3.858, 9.842, 0.329], [3.767, 2.517, 9.173], [6.784, 10.782, 1.092], [3.227, 7.327, 0.579], [4.492, 8.584, 2.525], [10.798, 3.726, 5.605], [8.49, 4.707, 8.747], [2.748, 10.273, 3.575], [0.045, 10.598, 8.066], [5.024, 7.862, 7.277], [10.049, 6.923, 10.187], [7.547, 4.012, 0.009], [2.764, 7.815, 4.363], [7.719, 0.901, 3.109], [0.099, 0.136, 3.578], [0.533, 8.007, 8.511], [10.25, 9.309, 10.204], [6.621, 10.528, 9.689], [6.087, 3.752, 9.154], [8.365, 0.967, 10.78], [8.663, 7.197, 3.825], [1.211, 2.637, 9.081], [2.574, 3.236, 6.889], [9.618, 6.369, 5.853], [5.772, 1.29, 8.148], [1.7, 9.817, 9.98], [0.011, 1.44, 6.3], [5.779, 8.039, 0.338], [10.12, 2.963, 7.715], [5.342, 4.453, 1.605], [9.273, 9.678, 4.663], [6.844, 6.233, 10.032], [1.355, 6.172, 10.279], [8.334, 8.204, 11.154], [9.499, 1.929, 1.458], [7.316, 6.141, 1.413], [3.665, 2.49, 1.086], [3.693, 6.772, 9.278], [5.978, 10.206, 7.145], [2.616, 0.8, 10.951], [9.302, 10.267, 2.115], [6.862, 4.921, 5.689], [7.135, 8.345, 5.716], [9.585, 2.62, 3.902], [10.673, 1.271, 10.715], [5.802, 1.577, 10.709], [1.706, 5.452, 4.723], [2.624, 2.976, 4.543], [4.365, 5.773, 4.933], [1.412, 2.704, 0.468], [7.553, 3.535, 2.515]], "Si": [[1.86, 4.155, 3.717], [0.86, 0.223, 6.941], [2.914, 6.441, 5.183], [2.507, 2.293, 8.192], [7.101, 7.159, 0.154], [8.517, 2.282, 2.77], [8.065, 8.567, 4.411], [5.583, 10.924, 8.499], [0.174, 6.641, 9.297], [5.338, 4.794, 5.908], [7.235, 4.68, 9.781], [3.807, 4.106, 1.305], [5.367, 2.335, 9.312], [0.36, 2.59, 10.445], [3.743, 9.001, 3.866], [2.932, 6.271, 10.61], [3.075, 10.582, 10.355], [4.351, 8.44, 0.935], [10.027, 4.2, 8.726], [5.723, 8.897, 6.269], [1.249, 10.258, 4.152], [6.881, 0.355, 10.9], [7.698, 10.634, 2.413], [6.949, 4.551, 1.438], [0.325, 9.482, 9.195], [10.247, 10.038, 3.414], [4.068, 6.641, 7.724]]}}, "run_times": ["melt and quench on the learned potential PET-MAD-S 1.6 (with VASP's single points, to correct its pressure), 6 runs (99 to 103 atoms): 2,869 to 4,139 s each on 4 vCPUs (Intel Xeon).", "r²SCAN+rVV10 relaxation in VASP, 6 runs (99 to 103 atoms): 349 to 1,216 s each on 16 vCPUs (AMD EPYC).", "r²SCAN response to a field in VASP, 4 runs (99 to 103 atoms): 1,344 to 2,287 s each on 16 vCPUs (AMD EPYC).", "r²SCAN response to a field in VASP (again, by damped steps, as the Born charges had missed their sum rule), 3 runs (99 to 103 atoms): 1,664 to 2,159 s each on 16 vCPUs (AMD EPYC).", "r²SCAN+rVV10 force constants in VASP, 4 runs (99 to 103 atoms): 371 to 907 s each on 16 vCPUs (AMD EPYC, Intel Xeon).", "r²SCAN+rVV10 elastic constants in VASP, 6 runs (99 to 103 atoms): 928 to 1,420 s each on 16 vCPUs (AMD EPYC, Intel Xeon).", "HSE06 levels in VASP, 4 runs (99 to 103 atoms): 127 to 181 s each on 16 vCPUs (AMD EPYC).", "r²SCAN optical spectrum in VASP, 4 runs (99 to 103 atoms): 285 to 913 s each on 16 vCPUs (AMD EPYC, Intel Xeon)."]}